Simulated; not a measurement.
{"formula": "C4H7N3O2S", "space_group": "P2/c", "property": "spin–orbit splittings at the band edges", "method": {"name": "r²SCAN with spin–orbit coupling", "program": "dft", "known_error": "In our tests on 11 semiconductors with no atom heavier than tellurium, r²SCAN's split-off energies were typically 5% under the measured ones (in Carrier and Wei, arXiv:cond-mat/0403409), while its gaps are usually too narrow, and its spin splittings have had only one test against measurement (Sakano et al., arXiv:1205.3005)."}, "notes": ["The bands, and so the gap, were made self-consistent with spin–orbit coupling, with no atom moved.", "The crystal has an inversion, which with time reversal keeps every level twofold, so no band's spins are split.", "The remaining notes are on the crystal's structure and ground state.", "In a crystal of molecules, the gap in r²SCAN+rVV10 was typically 35 to 45% narrower than by G₀W₀ in our tests."], "values": {"r²SCAN_gap_without_the_coupling_eV": 3.44, "r²SCAN_gap_with_the_coupling_eV": 3.44, "valence_top_at": "Γ", "conduction_bottom_at": "Γ", "valence_spin_splitting_meV": 0, "valence_spin_splitting_coefficient_α_eV_Å": 0, "conduction_spin_splitting_meV": 0, "conduction_spin_splitting_coefficient_α_eV_Å": 0}, "structure": {"cell": {"a": 11.351, "b": 3.812, "c": 14.647, "beta": 98.25}, "sites": [["C", "4g", 0.1471, 0.0617, 0.4291], ["C", "4g", 0.2483, 0.0837, 0.3852], ["C", "4g", 0.2515, 0.3702, 0.5615], ["C", "4g", 0.3514, 0.2482, 0.4289], ["H", "4g", 0.0333, 0.3633, 0.8058], ["H", "4g", 0.0662, 0.3286, 0.2293], ["H", "4g", 0.0801, 0.1821, 0.5495], ["H", "4g", 0.2475, 0.0341, 0.8179], ["H", "4g", 0.4235, 0.5053, 0.5492], ["H", "4g", 0.4279, 0.2763, 0.7256], ["H", "4g", 0.4782, 0.0355, 0.3035], ["O", "4g", 0.0496, 0.0816, 0.8968], ["O", "4g", 0.4474, 0.2885, 0.3961], ["N", "2e", 0, 0.4769, 0.25], ["N", "2f", 0.5, 0.8796, 0.25], ["N", "4g", 0.1536, 0.2142, 0.5163], ["N", "4g", 0.3476, 0.3801, 0.5172], ["S", "4g", 0.2555, 0.453, 0.1675]], "relaxed_in": "r²SCAN+rVV10", "starting_structure": "a measured one from the Crystallography Open Database"}, "ground_state": {"method": "r²SCAN+rVV10", "program": "dft", "energy_above_hull_meV_per_atom": 61, "magnetic_order": "none"}, "notes_on_the_results": {"notes": ["Without the coupling, neither edge is a threefold level that lies clear of the other bands, so no split-off energy is given."]}, "run_times": {"this_property": ["r²SCAN single point, 2 runs (68 atoms): 14 s (18 k-points) and 23 s (72 k-points) on 16 vCPUs (Intel Xeon).", "r²SCAN single point with band energies, 2 runs (68 atoms, 18 k-points): 16 s (bands at 5 k-points) and 26 s (bands at 48 k-points) on 16 vCPUs (Intel Xeon).", "r²SCAN+SOC single point with band energies (68 atoms, 18 k-points, with a search for the band edges over many further k-points): 13 s on 16 vCPUs (AMD EPYC).", "Together these used 25 vCPU-minutes."]}}